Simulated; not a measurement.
{"formula": "Ti3SnO8", "space_group": "P2", "property": "surface energy and band edges", "of": {"face": "(0 1 0)", "terminations": ["2 O, with Ti at 0.27 Å beneath it as cut", "2 O, with Ti at 0.39 Å and Sn at 1.27 Å beneath it as cut"]}, "method": {"name": "r²SCAN on a slab", "program": "dft"}, "notes": ["The cut breaks 17.5 Ti–O (2.02 to 2.14 Å) bonds per nm², for the two new faces together.", "The slab's two sides differ, so its energy and stress are their means, and any pair of numbers is in the order of the terminations.", "The slab is bare and stoichiometric. A learned potential (PET-OMat) chose its cut.", "The values leave out spin–orbit coupling.", "The remaining notes are on the crystal's structure and ground state.", "The gap in r²SCAN is typically 20 to 30% too narrow, by our tests."], "caution": "Some of these results are doubtful; see the notes after them.", "structure": {"cell": {"a": 4.599, "b": 5.589, "c": 4.97, "beta": 90.49}, "sites": [["Ti", "1a", 0, 0, 0], ["Ti", "1b", 0, 0.658, 0.5], ["Ti", "1c", 0.5, 0.5131, 0], ["Sn", "1d", 0.5, 0.1578, 0.5], ["O", "2e", 0.2188, 0.9296, 0.6772], ["O", "2e", 0.2324, 0.7054, 0.175], ["O", "2e", 0.2651, 0.2091, 0.155], ["O", "2e", 0.2694, 0.4453, 0.6739]], "relaxed_in": "r²SCAN", "starting_structure": "a calculated one from the Alexandria database", "slab": {"atoms": 36, "thickness_A": 16.8, "surface_cell": {"a": 4.6, "b": 4.97, "gamma": 90.5}}}, "values": {"mean_surface_energy_J_per_m2": null, "ionisation_energy_eV": null, "electron_affinity_eV": null}, "ground_state": {"method": "r²SCAN", "program": "dft", "energy_above_hull_meV_per_atom": 23, "magnetic_order": "none"}, "notes_on_the_results": {"notes": ["As cut, the slab has an electric field inside, from a polar cut or from charge that passes between its sides, and it wasn't relaxed. Another termination of this face needn't have one. Such a field tilts a slab's levels, and makes its energy depend on its thickness. So its figures are unreliable, and none is given as a value."], "on_the_method": {"known_error": "None applies, since it gives no value."}}, "run_times": {"this_property": ["The learned potential PET-OMat, first guess at the structure, which DFT may not use (12 atoms): 7 s on 4 vCPUs (Intel Xeon).", "The learned potential PET-OMat, screening and relaxations of candidate slabs, 5 runs (at most 128 atoms): from 84 s (1 face) to 8.1 min (13 faces) on 16 vCPUs, summing to 15 min.", "r²SCAN single point, 17 runs: from 16 s (36 atoms, 25 k-points, cell with vacuum) to 3.7 min (72 atoms, 72 k-points, cell with vacuum) on 16 vCPUs (AMD EPYC), summing to 17 min.", "r²SCAN single point, 7 runs: from 11 s (12 atoms, 100 k-points) to 38 s (12 atoms, 81 k-points) on 4 vCPUs, summing to 2.6 min.", "r²SCAN relaxation in a fixed cell, 4 runs (12 k-points, cell with vacuum): from 13 s (36 atoms, 5 steps) to 47 s (60 atoms, 7 steps) on 16 vCPUs (AMD EPYC), summing to 2.2 min.", "r²SCAN single point with band energies, 2 runs (60 atoms, 20 k-points, bands at 38 k-points, cell with vacuum): 81 s each on 16 vCPUs (AMD EPYC).", "r²SCAN single point with band energies, 2 runs (12 atoms, bands at 1 k-point): 9 s (54 k-points) and 12 s (72 k-points) on 4 vCPUs (AMD EPYC).", "HSE06 single point with band energies (12 atoms, 72 k-points, bands at 2 k-points): 22 s on 16 vCPUs (AMD EPYC).", "HSE06 single point, 2 runs (36 atoms, 9 k-points, cell with vacuum): 9.2 to 10 min each on 16 vCPUs (AMD EPYC).", "Together these used 15 vCPU-hours.", "These runs were for 6 cuts of its faces together."]}}